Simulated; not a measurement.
{"formula": "Fe3Ir3Si2", "space_group": "R3m", "property": "magnetocrystalline anisotropy and orbital moments", "method": {"name": "r²SCAN with spin–orbit coupling, in the projected form, by second variation, summed by tetrahedra", "program": "dft", "known_error": "On 20 ferromagnetic metals in our tests, given their measured structures and orders, it had the measured easy direction for 16 and the anisotropy constant within a factor of two for 10, but another order can reverse its sign. r²SCAN has no unique form for spins that can tilt. On 60 random magnets with small cells, in the DFT code but with smearing, older PAW data and coarser k-meshes, the spin–orbit part in its multicollinear form, which we trust less, differed from the projected form's by a median of 21%, and had the other sign for 6. In the projected form, second variation came within 10% of self-consistent runs for 56 of the 58 of those that had both."}, "notes": ["With so heavy an element, second variation can be a third off a self-consistent result.", "The anisotropy is for 0 K, and includes the dipolar energy. We haven't tested the orbital moments against measurements.", "An element's sites are numbered as they come in the structure.", "The remaining notes are on the crystal's structure and ground state.", "r²SCAN puts the magnetic metals Cr, Fe and Co too low in energy beside many of their compounds, so one that has been made can seem unstable, most of all where that element is among its competing phases.", "r²SCAN can give a metal moments that are too large, or that the real one lacks, and can choose the wrong order."], "caution": "Some of these results are doubtful; see the notes after them.", "structure": {"cell": {"a": 4.161, "c": 20.465}, "sites": [["Fe", "3a", 0, 0, 0], ["Fe", "3a", 0, 0, 0.1196], ["Fe", "3a", 0, 0, 0.4913], ["Ir", "3a", 0, 0, 0.3681], ["Ir", "3a", 0, 0, 0.6188], ["Ir", "3a", 0, 0, 0.8714], ["Si", "3a", 0, 0, 0.2418], ["Si", "3a", 0, 0, 0.748]], "relaxed_in": "r²SCAN", "starting_structure": "a guess, made by putting other elements into another crystal's structure, and relaxing or resizing it with learned potentials"}, "values": {"anisotropy_constant_MJ_per_m3": 0.054, "anisotropy_energy_meV_per_magnetic_atom": 0.011, "easy_axis": "c", "direction_is_clear_of_the_k_point_error": false, "spin_magnetisation_T": 1.21, "orbital_moments_μB": {"spins along c": {"Fe1": 0.064, "Fe2": 0.015, "Fe3": 0.068, "Ir1": 0.069, "Ir2": 0.053, "Ir3": 0.052, "Si1": 0.01}, "spins along a": {"Fe1": 0.078, "Fe2": 0.008, "Fe3": 0.069, "Ir1": 0.064, "Ir2": 0.055, "Ir3": 0.06, "Si1": 0.005}}}, "ground_state": {"method": "r²SCAN", "program": "dft", "energy_above_hull_meV_per_atom": 79, "magnetic_order": "ferromagnetic"}, "notes_on_the_results": {"notes": ["Spin–orbit coupling is added to the collinear state by second variation. In r²SCAN the spin moments within atomic spheres are Fe1 3.22, Fe2 2.48, Fe3 3.21, Ir1 0.60, Ir2 0.53, Ir3 0.52 μB. The magnetic atoms are taken to be those of Fe1, Fe2 and Fe3.", "The easy axis comes out as c. Spins at right angles to it, along a, cost 0.011 meV per magnetic atom more, so K = 0.054 MJ/m³, to within about 0.218 from the k-points and how they are summed. K is too near its error, so which direction is easier isn't settled.", "In meV per magnetic atom, the energy along a less that along c is made of −0.078 from spin–orbit coupling in second variation with smearing, +0.093 from removing the smearing and −0.003 from the dipolar fields between the atoms (without a sample's shape). Half the change in each element's spin–orbit energy is Fe −0.028, Ir +0.087, Si −0.003. That splits what two elements cause together equally between them, and would add up to the first part if second order were exact. Here the shares add up to +0.056, which is far from it, so they are at best a rough guide to which element causes the anisotropy.", "Orbital moments are means over a site's atoms, projected on orthogonalised (Löwdin) atomic orbitals, in second variation, and positive where parallel to the atom's spin.", "The anisotropy field 2|K|/M would be 0.112 T and the hardness 0.22, but no field, magnetic hardness or energy product is given as a value, since K's sign isn't settled.", "The dipolar part is summed over the spin density of the run without spin–orbit coupling. It leaves out each atom's field on itself, taking an atom to be all the points that lie nearest to it.", "In its projected form, r²SCAN sees the spin density only along the direction that is being tested, so a tilt of the spins away from that direction has no exchange field.", "By the DFT code's own check, second variation's spin–orbit part may be off even in sign, through terms of higher order in the coupling or too coarse a k-mesh.", "The finest k-mesh has 10,584 points. The directions' energies are summed on it by tetrahedra, which have no smearing but converge more slowly with the k-mesh. The density, the spin and orbital moments and the elements' shares have a Gaussian smearing of 0.1 eV. The PAW data and the cutoff, of 627 eV, are the defaults of the DFT code."]}, "run_times": {"this_property": ["r²SCAN single point (8 atoms, 392 k-points, spin-polarised): 19 s on 4 vCPUs (Intel Xeon).", "NumPy and SciPy, dipolar sum over the spin density: 3 s on 4 vCPUs (Intel Xeon).", "r²SCAN single point with force-theorem magnetic anisotropy, continued from the converged state, 3 runs (8 atoms, 392 k-points, spin-polarised): from 50 s to 6.7 min (10,584-point k-mesh for the non-self-consistent bands) on 4 vCPUs (Intel Xeon), summing to 10 min.", "Together these used 43 vCPU-minutes."]}}